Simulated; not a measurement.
{"series": "Selective deposition: a molecule's loss from a layer of SiMe₃(NMe₂) [(dimethylamino)trimethylsilane] on each surface, by NH₃ [ammonia]", "what_changes": "the surface", "about": "These values are gathered from the members' own records, and the series may have further members that aren't given here. A pair of members is compared in the methods that have both. The methods disagree on it if two put it in opposite orders, each by more than any stated margin, and it's otherwise too close to tell if one is within that margin. Signs are counted likewise. A percentage is null where the mean size is within the margin. Agreement between methods doesn't show that they're right.", "quantities": [{"quantity": "the energy of the fastest reaction's top, from the reactants, in eV", "methods_and_checks": ["Each member is the first loss from one small, full layer, of a molecule from its better-held half (or of the nearest pairs, for a disulfide). A molecule's going back as it came is left out of the losses by heat. Which sorts were searched depends on what lies near those molecules, such as a proton of the face's, so a difference between members may be their packings' doing. A lower path, or another reaction altogether, may exist. Plane-wave PAW DFT on slabs in the DFT code. Learned potentials proposed the structures, r²SCAN+rVV10 converged them, and any other method is a single point on those. Energies have no zero-point terms. The fastest of the searched reactions is taken for each member, by transition-state theory at 250 °C and 10 Pa, so its sort can change along the series. No rate can exceed the gas's collisions with a site. A star marks what is bound to the surface, and an amorphous face is one small patch, whose sites may not be typical. A product can fall back until its by-product leaves, or until a further step uses it up, which is assumed to take a second. An H atom that splits off an arriving molecule on a metal is assumed not to return. This method's transition states missed our check against measurements: r²SCAN+rVV10 put 18 of 19, mostly of small molecules on silicon and metals, lower against the gas than experiments do, and was off by 0.38 eV on average (76% of their mean size, or 3.7 decades in a rate at 250 °C), and rev-vdW-DF2 by 0.30 eV (59%). A second check judged r²SCAN+rVV10's mean errors by pass marks that we fixed beforehand. Its measurements are mostly of small molecules, and its desorptions mostly of weakly bound ones, near 200 K. The 55 free-energy barriers to desorption from metals were 22% off, mostly too high, which passes, but is no better than guessing one value for all (rev-vdW-DF2 was 30% off, mostly too low, and misses). Without Au and Ag r²SCAN+rVV10's error is 32%, which would miss. The 31 on bare oxides and graphite were 18% off, which passes (rev-vdW-DF2 was 29% off, and misses). The 20 prefactors of desorption were 1.5 decades off, mostly too high, which only just passes, but is no better than guessing one value for all. The 16 free-energy barriers to a first reaction on metals were 26% off, mostly too low, which misses (rev-vdW-DF2 was 26% off, mostly too low, and misses). The 14 free-energy barriers to a layer's decomposition on metals were 51% off, mostly too high, which misses, and is no better than guessing one value for all (rev-vdW-DF2 was 50% off, and misses). The worst was four times too high, in a perfect layer that left its fragments no free site, and 3 more layers gave no value. The 10 chances that a precursor reacts at a collision were 4.2 decades off, too high in 8, which misses, and is no better than guessing one value for all (rev-vdW-DF2 was 4.0 decades off, too high in 8, and misses). About half of those references are our estimates from the dose that saturates a face, whereas the calculation is for its best site. The 12 chances that H₂ or CH₄ reacts at a collision with a metal were 1.6 decades off, too high in 12, which passes (rev-vdW-DF2 was 1.0 decades off, too high in 10, and passes). The 43 full layers' densities were 27% off, which misses. On metals the outcome was right for 42 of 43 molecules that react on heating, and 18 of 27 that leave whole, which misses. Another 5 of its slowest cases hadn't ended. No rate was checked for a precursor of Mo, Ru or Hf, on a native oxide, or for any precursor on a layer. These are calculated steps on ideal slabs, and no forecast of whether or where a film grows, even where the methods agree. A rule that we built on such steps called 22 of 50 published cases of selective deposition rightly (44%), where always saying “no selectivity” gets 25."], "members": [{"member": "amorphous SiO₂ with 4.1 OH per nm²", "note": "C₃H₉Si* + NH₃ → C₃H₁₁NSi + H*. The layer is crowded, in that its weakest molecule gains 0.4 eV less than a lone one in r²SCAN+rVV10. Any one molecule's loss can relieve that, so a fast loss may only thin the layer.", "rev-vdW-DF2": 0.88, "optB88-vdW": 0.89, "HSE06-D3(BJ)": 0.94, "ωB97M-V": 0.94}, {"member": "bare Ru(0001)", "note": "C₅H₁₄NSi* + NH₃ → SiMe₃(NMe₂) + NH₂*. Its cell is the wider one. The layer is crowded, in that its weakest molecule gains 0.4 eV less than a lone one in r²SCAN+rVV10. Any one molecule's loss can relieve that, so a fast loss may only thin the layer. ", "r²SCAN+rVV10": 0.74, "rev-vdW-DF2": 0.84, "optB88-vdW": 0.77}, {"member": "bare W(110)", "note": "C₅H₁₄NSi* + NH₃ → SiMe₃(NMe₂) + NH₂*. Its cell is the wider one. The face has rearranged under the bound molecule, in that 1 of its W–N bonds parted. The binding includes that, and no barrier to it was searched for. The layer is crowded, in that its weakest molecule gains 0.3 eV less than a lone one in r²SCAN+rVV10. Any one molecule's loss can relieve that, so a fast loss may only thin the layer. ", "r²SCAN+rVV10": 0.7, "rev-vdW-DF2": 0.78, "optB88-vdW": 0.82}, {"member": "bare cubic TaN(100), distorted", "note": "C₅H₁₄NSi* + NH₃ → SiMe₃(NMe₂) + NH₂*. A stretch of its way has no located saddle, and a higher one may lie there. In r²SCAN+rVV10 its products lie 0.27 eV above that top, which can matter more to its rate. The layer is crowded, in that its weakest molecule gains 0.5 eV less than a lone one in r²SCAN+rVV10. Any one molecule's loss can relieve that, so a fast loss may only thin the layer. Our TaN(100) has only three planes, which may be too few. ", "r²SCAN+rVV10": 0.17, "rev-vdW-DF2": 0.24, "optB88-vdW": 0.24}, {"member": "methylated amorphous SiO₂ (a model of SiOCH), with 2.8 Si–CH₃ and 1.4 OH per nm²", "note": "C₃H₉Si* + NH₃ → C₃H₁₁NSi + H*.", "r²SCAN+rVV10": 1.03, "rev-vdW-DF2": 0.97, "optB88-vdW": 0.95, "HSE06-D3(BJ)": 1.1, "ωB97M-V": 1.06}]}, {"quantity": "the fastest reaction's barrier from the bound molecule, in eV", "methods_and_checks": ["Each member is the first loss from one small, full layer, of a molecule from its better-held half (or of the nearest pairs, for a disulfide). A molecule's going back as it came is left out of the losses by heat. Which sorts were searched depends on what lies near those molecules, such as a proton of the face's, so a difference between members may be their packings' doing. A lower path, or another reaction altogether, may exist. Plane-wave PAW DFT on slabs in the DFT code. Learned potentials proposed the structures, r²SCAN+rVV10 converged them, and any other method is a single point on those. Energies have no zero-point terms. The fastest of the searched reactions is taken for each member, by transition-state theory at 250 °C and 10 Pa, so its sort can change along the series. No rate can exceed the gas's collisions with a site. A star marks what is bound to the surface, and an amorphous face is one small patch, whose sites may not be typical. A product can fall back until its by-product leaves, or until a further step uses it up, which is assumed to take a second. An H atom that splits off an arriving molecule on a metal is assumed not to return. This method's transition states missed our check against measurements: r²SCAN+rVV10 put 18 of 19, mostly of small molecules on silicon and metals, lower against the gas than experiments do, and was off by 0.38 eV on average (76% of their mean size, or 3.7 decades in a rate at 250 °C), and rev-vdW-DF2 by 0.30 eV (59%). A second check judged r²SCAN+rVV10's mean errors by pass marks that we fixed beforehand. Its measurements are mostly of small molecules, and its desorptions mostly of weakly bound ones, near 200 K. The 55 free-energy barriers to desorption from metals were 22% off, mostly too high, which passes, but is no better than guessing one value for all (rev-vdW-DF2 was 30% off, mostly too low, and misses). Without Au and Ag r²SCAN+rVV10's error is 32%, which would miss. The 31 on bare oxides and graphite were 18% off, which passes (rev-vdW-DF2 was 29% off, and misses). The 20 prefactors of desorption were 1.5 decades off, mostly too high, which only just passes, but is no better than guessing one value for all. The 16 free-energy barriers to a first reaction on metals were 26% off, mostly too low, which misses (rev-vdW-DF2 was 26% off, mostly too low, and misses). The 14 free-energy barriers to a layer's decomposition on metals were 51% off, mostly too high, which misses, and is no better than guessing one value for all (rev-vdW-DF2 was 50% off, and misses). The worst was four times too high, in a perfect layer that left its fragments no free site, and 3 more layers gave no value. The 10 chances that a precursor reacts at a collision were 4.2 decades off, too high in 8, which misses, and is no better than guessing one value for all (rev-vdW-DF2 was 4.0 decades off, too high in 8, and misses). About half of those references are our estimates from the dose that saturates a face, whereas the calculation is for its best site. The 12 chances that H₂ or CH₄ reacts at a collision with a metal were 1.6 decades off, too high in 12, which passes (rev-vdW-DF2 was 1.0 decades off, too high in 10, and passes). The 43 full layers' densities were 27% off, which misses. On metals the outcome was right for 42 of 43 molecules that react on heating, and 18 of 27 that leave whole, which misses. Another 5 of its slowest cases hadn't ended. No rate was checked for a precursor of Mo, Ru or Hf, on a native oxide, or for any precursor on a layer. These are calculated steps on ideal slabs, and no forecast of whether or where a film grows, even where the methods agree. A rule that we built on such steps called 22 of 50 published cases of selective deposition rightly (44%), where always saying “no selectivity” gets 25."], "members": [{"member": "amorphous SiO₂ with 4.1 OH per nm²", "note": "C₃H₉Si* + NH₃ → C₃H₁₁NSi + H*. The layer is crowded, in that its weakest molecule gains 0.4 eV less than a lone one in r²SCAN+rVV10. Any one molecule's loss can relieve that, so a fast loss may only thin the layer.", "rev-vdW-DF2": 1.17, "optB88-vdW": 1.28, "HSE06-D3(BJ)": 1.27, "ωB97M-V": 1.3}, {"member": "bare Ru(0001)", "note": "C₅H₁₄NSi* + NH₃ → SiMe₃(NMe₂) + NH₂*. Its cell is the wider one. The layer is crowded, in that its weakest molecule gains 0.4 eV less than a lone one in r²SCAN+rVV10. Any one molecule's loss can relieve that, so a fast loss may only thin the layer. ", "r²SCAN+rVV10": 1.57, "rev-vdW-DF2": 1.51, "optB88-vdW": 1.49}, {"member": "bare W(110)", "note": "C₅H₁₄NSi* + NH₃ → SiMe₃(NMe₂) + NH₂*. Its cell is the wider one. The face has rearranged under the bound molecule, in that 1 of its W–N bonds parted. The binding includes that, and no barrier to it was searched for. The layer is crowded, in that its weakest molecule gains 0.3 eV less than a lone one in r²SCAN+rVV10. Any one molecule's loss can relieve that, so a fast loss may only thin the layer. ", "r²SCAN+rVV10": 1.09, "rev-vdW-DF2": 1.1, "optB88-vdW": 1.21}, {"member": "bare cubic TaN(100), distorted", "note": "C₅H₁₄NSi* + NH₃ → SiMe₃(NMe₂) + NH₂*. A stretch of its way has no located saddle, and a higher one may lie there. In r²SCAN+rVV10 its products lie 0.27 eV above that top, which can matter more to its rate. The layer is crowded, in that its weakest molecule gains 0.5 eV less than a lone one in r²SCAN+rVV10. Any one molecule's loss can relieve that, so a fast loss may only thin the layer. Our TaN(100) has only three planes, which may be too few. ", "r²SCAN+rVV10": 1.47, "rev-vdW-DF2": 1.42, "optB88-vdW": 1.47}, {"member": "methylated amorphous SiO₂ (a model of SiOCH), with 2.8 Si–CH₃ and 1.4 OH per nm²", "note": "C₃H₉Si* + NH₃ → C₃H₁₁NSi + H*.", "r²SCAN+rVV10": 1.39, "rev-vdW-DF2": 1.33, "optB88-vdW": 1.39, "HSE06-D3(BJ)": 1.47, "ωB97M-V": 1.42}]}, {"quantity": "the fastest reaction's effective free-energy barrier G at 250 °C and 10 Pa, in eV, such that its rate for a site is (kT/h) exp(−G/kT)", "methods_and_checks": ["Each member is the first loss from one small, full layer, of a molecule from its better-held half (or of the nearest pairs, for a disulfide). A molecule's going back as it came is left out of the losses by heat. Which sorts were searched depends on what lies near those molecules, such as a proton of the face's, so a difference between members may be their packings' doing. A lower path, or another reaction altogether, may exist. Plane-wave PAW DFT on slabs in the DFT code. Learned potentials proposed the structures, r²SCAN+rVV10 converged them, and any other method is a single point on those. Energies have no zero-point terms. The fastest of the searched reactions is taken for each member, by transition-state theory at 250 °C and 10 Pa, so its sort can change along the series. No rate can exceed the gas's collisions with a site. A star marks what is bound to the surface, and an amorphous face is one small patch, whose sites may not be typical. A product can fall back until its by-product leaves, or until a further step uses it up, which is assumed to take a second. An H atom that splits off an arriving molecule on a metal is assumed not to return. This method's transition states missed our check against measurements: r²SCAN+rVV10 put 18 of 19, mostly of small molecules on silicon and metals, lower against the gas than experiments do, and was off by 0.38 eV on average (76% of their mean size, or 3.7 decades in a rate at 250 °C), and rev-vdW-DF2 by 0.30 eV (59%). A second check judged r²SCAN+rVV10's mean errors by pass marks that we fixed beforehand. Its measurements are mostly of small molecules, and its desorptions mostly of weakly bound ones, near 200 K. The 55 free-energy barriers to desorption from metals were 22% off, mostly too high, which passes, but is no better than guessing one value for all (rev-vdW-DF2 was 30% off, mostly too low, and misses). Without Au and Ag r²SCAN+rVV10's error is 32%, which would miss. The 31 on bare oxides and graphite were 18% off, which passes (rev-vdW-DF2 was 29% off, and misses). The 20 prefactors of desorption were 1.5 decades off, mostly too high, which only just passes, but is no better than guessing one value for all. The 16 free-energy barriers to a first reaction on metals were 26% off, mostly too low, which misses (rev-vdW-DF2 was 26% off, mostly too low, and misses). The 14 free-energy barriers to a layer's decomposition on metals were 51% off, mostly too high, which misses, and is no better than guessing one value for all (rev-vdW-DF2 was 50% off, and misses). The worst was four times too high, in a perfect layer that left its fragments no free site, and 3 more layers gave no value. The 10 chances that a precursor reacts at a collision were 4.2 decades off, too high in 8, which misses, and is no better than guessing one value for all (rev-vdW-DF2 was 4.0 decades off, too high in 8, and misses). About half of those references are our estimates from the dose that saturates a face, whereas the calculation is for its best site. The 12 chances that H₂ or CH₄ reacts at a collision with a metal were 1.6 decades off, too high in 12, which passes (rev-vdW-DF2 was 1.0 decades off, too high in 10, and passes). The 43 full layers' densities were 27% off, which misses. On metals the outcome was right for 42 of 43 molecules that react on heating, and 18 of 27 that leave whole, which misses. Another 5 of its slowest cases hadn't ended. No rate was checked for a precursor of Mo, Ru or Hf, on a native oxide, or for any precursor on a layer. These are calculated steps on ideal slabs, and no forecast of whether or where a film grows, even where the methods agree. A rule that we built on such steps called 22 of 50 published cases of selective deposition rightly (44%), where always saying “no selectivity” gets 25."], "members": [{"member": "amorphous SiO₂ with 4.1 OH per nm²", "note": "C₃H₉Si* + NH₃ → C₃H₁₁NSi + H*. In r²SCAN+rVV10 that rate is 10^-9.3 s⁻¹. The layer is crowded, in that its weakest molecule gains 0.4 eV less than a lone one in r²SCAN+rVV10. Any one molecule's loss can relieve that, so a fast loss may only thin the layer.", "optB88-vdW": 2.33, "HSE06-D3(BJ)": 2.38, "ωB97M-V": 2.38}, {"member": "bare Ru(0001)", "note": "C₅H₁₄NSi* + NH₃ → SiMe₃(NMe₂) + NH₂*. In r²SCAN+rVV10 that rate is 10^-4.8 s⁻¹. Its cell is the wider one. The layer is crowded, in that its weakest molecule gains 0.4 eV less than a lone one in r²SCAN+rVV10. Any one molecule's loss can relieve that, so a fast loss may only thin the layer. ", "r²SCAN+rVV10": 1.85, "rev-vdW-DF2": 1.95, "optB88-vdW": 1.88}, {"member": "bare W(110)", "note": "C₅H₁₄NSi* + NH₃ → SiMe₃(NMe₂) + NH₂*. In r²SCAN+rVV10 that rate is 10^-6.1 s⁻¹. Its cell is the wider one. The face has rearranged under the bound molecule, in that 1 of its W–N bonds parted. The binding includes that, and no barrier to it was searched for. The layer is crowded, in that its weakest molecule gains 0.3 eV less than a lone one in r²SCAN+rVV10. Any one molecule's loss can relieve that, so a fast loss may only thin the layer. ", "r²SCAN+rVV10": 1.98, "rev-vdW-DF2": 2.07, "optB88-vdW": 2.11}, {"member": "bare cubic TaN(100), distorted", "note": "C₅H₁₄NSi* + NH₃ → SiMe₃(NMe₂) + NH₂*. A stretch of its way has no located saddle, and a higher one may lie there. In r²SCAN+rVV10 its products lie 0.27 eV above that top, which can matter more to its rate. In r²SCAN+rVV10 that rate is 10^-1.0 s⁻¹. The layer is crowded, in that its weakest molecule gains 0.5 eV less than a lone one in r²SCAN+rVV10. Any one molecule's loss can relieve that, so a fast loss may only thin the layer. Our TaN(100) has only three planes, which may be too few. ", "r²SCAN+rVV10": 1.46, "rev-vdW-DF2": 1.48, "optB88-vdW": 1.5}, {"member": "methylated amorphous SiO₂ (a model of SiOCH), with 2.8 Si–CH₃ and 1.4 OH per nm²", "note": "C₃H₉Si* + NH₃ → C₃H₁₁NSi + H*. In r²SCAN+rVV10 that rate is 10^-10.6 s⁻¹.", "r²SCAN+rVV10": 2.45, "rev-vdW-DF2": 2.4, "optB88-vdW": 2.38, "HSE06-D3(BJ)": 2.52, "ωB97M-V": 2.48}]}]}